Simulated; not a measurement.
{"material": "LaNi₃ on Ge(111)", "family": "metallic compounds on silicon and germanium", "design": {"semiconductor": "Ge", "face": "(111)", "contact": "LaNi3"}, "name": "LaNi₃ on Ge(111)", "semiconductor": "Ge", "semiconductor_face": "(111)", "contact": "LaNi3", "contact_structure": "relaxed from COD 1539220", "contact_space_group": "R-3m", "spin": "none, so any magnetic order is left out", "terminating_element": null, "segregated_element": null, "method": "Periodic cells of alternating semiconductor and contact, each with two interfaces and its own orientation of the contact, which takes the strain. The learned potential PET-MAD chose each cell's endings and arrangement. Our DFT code then relaxed all but the semiconductor's middle in r²SCAN (PAW, 480 eV). A barrier joins r²SCAN's Fermi level to the bulk's HSE06 band edges through the electrostatic potential in that middle, with spin–orbit coupling in the valence edge. It and the interface energy are means of the cell's two interfaces. The interface energy is against the bulk semiconductor and the strained contact, whose strain energy is the learned potential's, at the chemical potentials given, which are in the middle of any range that is left free, and against the pure element for any added atoms. That with no reservoir has each cell at the potentials that favour it least, of those that the two crystals allow. A relaxation has settled once its forces are under 0.12 eV/Å and the next step promises under 0.03 eV, or once they are under 0.35 eV/Å and two steps have gained under 0.03 eV.", "check_against_measurements": {"summary": "This method failed its comparison with measurements on such contacts. Against published barriers of 12 compound contacts on Si and Ge, half of them sputtered nitrides and most with one reading, it was 0.30 eV off (root mean square). The difference between two contacts was 0.36 eV off, which is worse than the 0.26 eV of predicting none, and had the right sign in only 7 of 18 pairs that differ by 0.2 eV or more. Three of the nitrides, including the worst miss, had an amorphous layer at the interface, which the calculation lacks, but it fails without them too. SiGe and interface energies are unchecked. So these values are this method's, and aren't known to be a real contact's.", "properties": {}}, "known_limit": "In the comparison with measurements, six of the seven contacts on Ge whose electron barriers were calculated under 0.35 eV measure 0.49 to 0.60 eV. So a low calculated electron barrier on Ge, or a high one for holes, is probably not a real contact's.", "notes": ["every interface is clean and at 0 K; the search lets the outer 3 to 4 Å of each crystal mix, which for a reactive metal can take up most or all of the contact, as that may be only 11 Å thick", "the search is short and can miss the lowest arrangement, and the barriers have no image lowering or band bending", "the k-mesh is shifted to leave out the zone's centre, so states at a band's very edge aren't sampled; a negative barrier means that the Fermi level lies in the band, and its size is rough", "VASP supplied the band edges' small steps from the k-mesh to the true extrema, and the spin–orbit shift"], "caution": "Some of these results are doubtful; see the notes after them.", "electron_barrier_eV": 0.56, "hole_barrier_eV": 0.09, "hse06_band_gap_eV": 0.65, "interface_energy_J_per_m2": -0.83, "interface_energy_with_no_reservoir_J_per_m2": -0.62, "values_are": "means over the cells", "cells_without_a_result": 0, "barrier_standard_error_eV": 0.08, "barrier_standard_error_is": "from the 0.14 eV by which such a contact's cells usually scatter", "chemical_potentials_against_the_elements_eV": {"Ge": 0.0, "La": -0.52, "Ni": -0.17}, "cells": [{"contact_face": "(0001)", "contact_strains_percent": [5.9, 5.9], "area_angstrom2": 97.6, "formula": "Ge107La36Ni76", "electron_barrier_eV": 0.62, "hole_barrier_eV": 0.03, "interface_energy_J_per_m2": -1.07, "rough_electron_barriers_at_the_semiconductors_upper_and_lower_faces_from_the_field_in_its_middle_eV": [0.48, 0.76], "k_mesh": [4, 4, 1], "largest_force_eV_per_angstrom": 0.096, "relaxation_settled": true, "thickest_mixed_layer_angstrom": 4.7, "contact_atoms": 112, "contact_atoms_over_3.6_angstrom_from_the_semiconductors": 76, "structure_from_the_learned_potential": {"lattice_angstrom": [[-2.007, 10.427, 0.0], [-8.027, -6.951, 0.0], [-1.526, 2.108, 45.366]], "species": ["Ni", "Ni", "Ni", "Ni", "Ni", "Ni", "Ni", "Ni", "Ni", "Ni", "Ni", "Ni", "La", "La", "Ge", "Ni", "La", "Ni", "Ni", "Ni", "La", "La", "La", "Ge", "Ge", "Ge", "Ge", "Ge", "Ge", "Ge", "Ge", "La", "La", "La", "Ge", "Ge", "Ge", "La", "Ge", "Ge", "Ge", "Ge", "Ge", "Ge", "Ge", "Ge", "Ge", "Ge", "Ge", "Ge", "Ge", "Ge", "Ge", "Ge", "Ge", "Ge", "Ge", "Ge", "Ge", "Ge", "Ge", "Ge", "Ge", "Ge", "Ge", "Ge", "Ge", "Ge", "Ge", "Ge", "Ge", "Ge", "Ge", "Ge", "Ge", "Ge", "Ge", "Ge", "Ge", "Ge", "Ge", "Ge", "Ge", "Ge", "Ge", "Ge", "Ge", "Ge", "Ge", "Ge", "Ge", "Ge", "Ge", "Ge", "Ge", "Ge", "Ge", "Ge", "Ge", "Ge", "Ge", "Ge", "Ge", "Ge", "Ge", "Ge", "Ge", "Ge", "Ge", "Ge", "Ge", "Ge", "Ge", "Ge", "Ge", "Ge", "Ge", "Ge", "Ge", "Ge", "Ge", "Ge", "Ge", "La", "La", "La", "Ge", "Ge", "La", "Ge", "Ge", "Ge", "Ge", "Ge", "Ge", "Ge", "La", "La", "La", "Ni", "Ni", "Ni", "Ni", "La", "Ge", "La", "La", "Ni", "Ni", "Ni", "Ni", "Ni", "Ni", "Ni", "Ni", "Ni", "Ni", "Ni", "Ni", "Ni", "Ni", "Ni", "Ni", "La", "La", "La", "La", "Ni", "Ni", "Ni", "Ni", "Ni", "Ni", "Ni", "Ni", "Ni", "Ni", "Ni", "Ni", "Ni", "Ni", "Ni", "Ni", "La", "La", "La", "La", "Ni", "Ni", "Ni", "Ni", "La", "La", "La", "La", "Ni", "Ni", "Ni", "Ni", "Ni", "Ni", "Ni", "Ni", "Ni", "Ni", "Ni", "Ni", "Ni", "Ni", "Ni", "Ni", "La", "La", "La", "La", "Ni", "Ni", "Ni", "Ni"], "cartesian_positions_angstrom": [[-5.702, 6.554, -17.291], [-6.113, -2.901, -17.271], [-7.615, 4.765, -17.3], [-7.309, 2.08, -17.23], [-2.984, 5.649, -17.161], [-4.548, 1.049, -17.18], [-2.038, 0.369, -17.191], [-8.639, -2.129, -17.15], [-3.674, 8.186, -17.104], [-2.381, 2.99, -17.054], [-6.653, -0.418, -17.142], [-9.623, 3.065, -17.131], [-7.576, -4.457, -15.71], [-9.333, 0.466, -15.623], [-6.207, 5.148, -15.451], [-4.311, 6.446, -15.35], [-4.273, -1.72, -15.322], [-3.04, 1.449, -15.345], [-7.972, 3.516, -15.276], [-7.251, -1.73, -15.23], [-5.976, 1.803, -14.817], [-2.625, 4.177, -14.2], [-1.037, -0.29, -14.47], [-3.64, 7.229, -13.346], [-6.28, -2.83, -13.296], [-3.68, 0.671, -13.226], [-7.994, -0.866, -13.215], [-8.33, 3.199, -12.954], [-7.457, -5.064, -12.675], [-4.412, 2.781, -12.009], [-2.807, -1.49, -11.886], [-6.109, 5.632, -12.275], [-1.683, 7.878, -11.111], [-5.739, -0.522, -11.072], [-6.697, 2.54, -11.081], [-1.279, 4.656, -11.085], [-7.084, -3.443, -10.83], [-1.805, 1.458, -10.823], [-4.009, 6.96, -8.934], [-6.041, -3.476, -8.535], [-10.008, 3.41, -8.792], [-6.1, 3.47, -8.724], [-7.984, -0.024, -8.688], [-3.94, 0.096, -8.684], [-2.004, 3.615, -8.635], [-3.922, -2.265, -7.856], [-4.069, 4.713, -7.855], [-8.081, 4.587, -7.794], [-2.034, 8.072, -7.793], [-6.001, 1.174, -7.778], [-8.032, -2.262, -7.711], [-1.925, 1.179, -7.742], [-8.027, -2.317, -5.325], [-2.007, 8.11, -5.325], [-6.02, 1.158, -5.325], [-8.027, 4.634, -5.325], [-2.007, 1.158, -5.325], [-4.013, 4.634, -5.325], [-4.013, -2.317, -5.325], [-6.02, -1.158, -4.506], [-8.027, 2.317, -4.506], [-4.013, 2.317, -4.506], [-6.02, 5.793, -4.506], [-8.027, -4.634, -4.506], [-2.007, 5.793, -4.506], [-2.007, -1.158, -4.506], [-6.02, -1.158, -2.048], [-8.027, 2.317, -2.048], [-4.013, 2.317, -2.048], [-6.02, 5.793, -2.048], [-8.027, -4.634, -2.048], [-2.007, 5.793, -2.048], [-2.007, -1.158, -2.048], [-4.013, 0.0, -1.229], [-6.02, 3.476, -1.229], [-2.007, 3.476, -1.229], [-4.013, 6.951, -1.229], [-6.02, -3.476, -1.229], [-8.027, 0.0, -1.229], [-2.007, 10.427, -1.229], [-4.013, 0.0, 1.229], [-6.02, 3.476, 1.229], [-2.007, 3.476, 1.229], [-4.013, 6.951, 1.229], [-6.02, -3.476, 1.229], [-8.027, 0.0, 1.229], [0.0, 0.0, 1.229], [-2.007, 1.158, 2.048], [-4.013, 4.634, 2.048], [-8.027, -2.317, 2.048], [-2.007, 8.11, 2.048], [-4.013, -2.317, 2.048], [-6.02, 1.158, 2.048], [-8.027, 4.634, 2.048], [-2.007, 1.158, 4.506], [-4.013, 4.634, 4.506], [-8.027, -2.317, 4.506], [-2.007, 8.11, 4.506], [-4.013, -2.317, 4.506], [-6.02, 1.158, 4.506], [-8.027, 4.634, 4.506], [-8.027, -4.634, 5.325], [-2.007, 5.793, 5.325], [-6.02, -1.158, 5.325], [-8.027, 2.317, 5.325], [-2.007, -1.158, 5.325], [-4.013, 2.317, 5.325], [-6.02, 5.793, 5.325], [-8.006, -4.605, 7.737], [-4.076, 2.378, 7.727], [-6.008, -1.129, 7.77], [-6.011, 5.74, 7.797], [-2.046, -1.142, 7.805], [-1.978, 5.8, 7.815], [-8.03, 2.288, 7.893], [-2.034, 3.489, 8.628], [-5.935, -3.442, 8.648], [-4.045, 0.106, 8.671], [-8.075, -6.905, 8.716], [-4.004, 6.891, 8.717], [-6.061, 3.482, 8.831], [-8.002, -0.063, 8.82], [-1.58, 0.142, 10.8], [-7.954, -3.914, 10.835], [-4.147, -1.956, 10.872], [-3.889, 2.518, 10.906], [-3.815, 6.255, 11.254], [-7.577, -0.748, 11.291], [-7.924, 2.681, 11.442], [-2.961, 8.62, 12.324], [-5.598, 4.74, 12.378], [-5.696, 0.552, 12.45], [-1.757, 5.26, 12.456], [-5.587, -4.335, 12.644], [-0.243, 0.785, 12.802], [-1.917, 2.813, 13.285], [-6.358, -1.931, 14.303], [-4.381, 6.923, 14.456], [-3.073, 0.158, 14.357], [-2.375, 9.618, 14.567], [-6.726, 5.507, 14.724], [-6.026, 1.076, 14.736], [-1.561, 4.57, 14.751], [-8.821, 0.374, 14.808], [-7.563, 3.152, 14.927], [-4.456, 3.458, 15.041], [-7.647, -4.882, 15.332], [-2.988, 8.142, 16.574], [-5.532, -3.39, 16.592], [-2.116, 2.872, 16.571], [-6.212, -0.535, 16.623], [-9.16, 2.854, 16.691], [-2.64, 5.482, 16.658], [-8.157, -2.27, 16.696], [-1.51, 0.266, 16.657], [-4.233, 1.175, 16.657], [-5.19, 6.016, 16.729], [-6.687, 1.958, 16.835], [-7.131, 4.5, 16.854], [-6.479, -2.145, 18.461], [-2.633, 1.417, 18.471], [-7.774, 3.096, 18.661], [-3.665, 6.704, 18.47], [-7.676, -4.971, 18.609], [-3.585, -1.503, 18.107], [-8.662, 0.164, 18.439], [-4.656, 3.687, 18.542], [-5.62, 0.726, 18.608], [-1.687, 4.21, 18.537], [-6.699, 6.092, 18.637], [-2.604, 9.476, 18.589], [-6.188, -0.71, 20.416], [-2.154, 2.802, 20.427], [-7.158, 4.577, 20.483], [-3.154, 8.017, 20.423], [-8.139, -2.389, 20.365], [-4.106, 1.103, 20.411], [-9.206, 2.821, 20.514], [-5.121, 6.292, 20.424], [-5.71, -3.257, 20.489], [-1.669, 0.249, 20.404], [-6.648, 1.941, 20.445], [-2.669, 5.456, 20.371], [-7.634, -5.004, 21.879], [-3.682, -1.559, 21.635], [-8.657, 0.225, 21.777], [-4.695, 3.71, 21.842], [-6.682, -2.093, 22.442], [-2.659, 1.375, 22.425], [-7.646, 3.115, 22.459], [-3.654, 6.579, 22.416], [-5.632, 0.773, 23.079], [-1.658, 4.276, 23.0], [-6.653, 6.043, 23.294], [-2.699, 9.464, 23.052], [-5.152, -1.787, 24.438], [-1.183, 1.654, 24.419], [-6.146, 3.395, 24.489], [-2.174, 6.868, 24.409], [-7.7, -0.906, 24.406], [-3.628, 2.511, 24.485], [-8.652, 4.238, 24.455], [-4.632, 7.72, 24.443], [-7.203, -3.526, 24.43], [-3.148, -0.083, 24.413], [-8.148, 1.697, 24.434], [-4.125, 5.148, 24.441], [-7.693, -5.007, 26.256], [-3.602, -1.534, 26.304], [-8.72, 0.264, 26.272], [-4.618, 3.774, 26.352], [-2.635, 9.453, 26.341], [-6.564, 5.95, 26.9], [-1.683, 4.234, 26.316], [-5.616, 0.83, 26.42], [-6.71, -2.06, 26.251], [-2.578, 1.25, 26.359], [-7.653, 3.113, 26.36], [-3.622, 6.534, 26.351]]}, "structure_relaxed_in_r2scan": {"lattice_angstrom": [[-2.007, 10.427, 0.0], [-8.027, -6.951, 0.0], [-1.545, 2.081, 45.414]], "species": ["Ni", "Ni", "Ni", "Ni", "Ni", "Ni", "Ni", "Ni", "Ni", "Ni", "Ni", "Ni", "La", "La", "Ge", "Ni", "La", "Ni", "Ni", "Ni", "La", "La", "La", "Ge", "Ge", "Ge", "Ge", "Ge", "Ge", "Ge", "Ge", "La", "La", "La", "Ge", "Ge", "Ge", "La", "Ge", "Ge", "Ge", "Ge", "Ge", "Ge", "Ge", "Ge", "Ge", "Ge", "Ge", "Ge", "Ge", "Ge", "Ge", "Ge", "Ge", "Ge", "Ge", "Ge", "Ge", "Ge", "Ge", "Ge", "Ge", "Ge", "Ge", "Ge", "Ge", "Ge", "Ge", "Ge", "Ge", "Ge", "Ge", "Ge", "Ge", "Ge", "Ge", "Ge", "Ge", "Ge", "Ge", "Ge", "Ge", "Ge", "Ge", "Ge", "Ge", "Ge", "Ge", "Ge", "Ge", "Ge", "Ge", "Ge", "Ge", "Ge", "Ge", "Ge", "Ge", "Ge", "Ge", "Ge", "Ge", "Ge", "Ge", "Ge", "Ge", "Ge", "Ge", "Ge", "Ge", "Ge", "Ge", "Ge", "Ge", "Ge", "Ge", "Ge", "Ge", "Ge", "Ge", "Ge", "Ge", "La", "La", "La", "Ge", "Ge", "La", "Ge", "Ge", "Ge", "Ge", "Ge", "Ge", "Ge", "La", "La", "La", "Ni", "Ni", "Ni", "Ni", "La", "Ge", "La", "La", "Ni", "Ni", "Ni", "Ni", "Ni", "Ni", "Ni", "Ni", "Ni", "Ni", "Ni", "Ni", "Ni", "Ni", "Ni", "Ni", "La", "La", "La", "La", "Ni", "Ni", "Ni", "Ni", "Ni", "Ni", "Ni", "Ni", "Ni", "Ni", "Ni", "Ni", "Ni", "Ni", "Ni", "Ni", "La", "La", "La", "La", "Ni", "Ni", "Ni", "Ni", "La", "La", "La", "La", "Ni", "Ni", "Ni", "Ni", "Ni", "Ni", "Ni", "Ni", "Ni", "Ni", "Ni", "Ni", "Ni", "Ni", "Ni", "Ni", "La", "La", "La", "La", "Ni", "Ni", "Ni", "Ni"], "cartesian_positions_angstrom": [[-5.725, 6.563, -17.321], [-6.097, -2.908, -17.265], [-7.591, 4.782, -17.268], [-7.316, 2.128, -17.239], [-2.977, 5.634, -17.161], [-4.468, 1.094, -17.174], [-2.023, 0.391, -17.202], [-8.633, -2.107, -17.151], [-3.679, 8.257, -17.12], [-2.41, 3.004, -17.066], [-6.621, -0.382, -17.157], [-9.64, 3.093, -17.12], [-7.612, -4.448, -15.695], [-9.332, 0.493, -15.62], [-6.076, 5.07, -15.484], [-4.304, 6.527, -15.39], [-4.258, -1.744, -15.263], [-2.998, 1.449, -15.31], [-7.966, 3.545, -15.236], [-7.195, -1.67, -15.248], [-5.96, 1.797, -14.828], [-2.648, 4.222, -14.205], [-0.996, -0.292, -14.415], [-3.635, 7.241, -13.354], [-6.334, -2.798, -13.238], [-3.692, 0.642, -13.21], [-7.927, -0.775, -13.264], [-8.266, 3.18, -12.89], [-7.424, -5.087, -12.665], [-4.386, 2.767, -12.034], [-2.806, -1.523, -11.905], [-6.129, 5.633, -12.31], [-1.666, 7.801, -11.08], [-5.743, -0.57, -11.006], [-6.643, 2.522, -11.022], [-1.614, 4.476, -10.98], [-7.25, -3.413, -10.847], [-1.787, 1.325, -10.824], [-4.019, 6.943, -8.93], [-6.049, -3.479, -8.573], [-9.983, 3.381, -8.793], [-6.102, 3.466, -8.672], [-7.978, -0.028, -8.661], [-3.927, 0.094, -8.674], [-2.025, 3.614, -8.587], [-3.921, -2.269, -7.864], [-4.079, 4.712, -7.833], [-8.087, 4.589, -7.797], [-2.037, 8.058, -7.785], [-5.99, 1.159, -7.773], [-8.022, -2.273, -7.715], [-1.908, 1.161, -7.748], [-8.027, -2.317, -5.325], [-2.007, 8.11, -5.325], [-6.02, 1.158, -5.325], [-8.027, 4.634, -5.325], [-2.007, 1.158, -5.325], [-4.013, 4.634, -5.325], [-4.013, -2.317, -5.325], [-6.02, -1.158, -4.506], [-8.027, 2.317, -4.506], [-4.013, 2.317, -4.506], [-6.02, 5.793, -4.506], [-8.027, -4.634, -4.506], [-2.007, 5.793, -4.506], [-2.007, -1.158, -4.506], [-6.02, -1.158, -2.048], [-8.027, 2.317, -2.048], [-4.013, 2.317, -2.048], [-6.02, 5.793, -2.048], [-8.027, -4.634, -2.048], [-2.007, 5.793, -2.048], [-2.007, -1.158, -2.048], [-4.013, 0.0, -1.229], [-6.02, 3.476, -1.229], [-2.007, 3.476, -1.229], [-4.013, 6.951, -1.229], [-6.02, -3.476, -1.229], [-8.027, 0.0, -1.229], [-2.007, 10.427, -1.229], [-4.013, 0.0, 1.229], [-6.02, 3.476, 1.229], [-2.007, 3.476, 1.229], [-4.013, 6.951, 1.229], [-6.02, -3.476, 1.229], [-8.027, 0.0, 1.229], [0.0, 0.0, 1.229], [-2.007, 1.158, 2.048], [-4.013, 4.634, 2.048], [-8.027, -2.317, 2.048], [-2.007, 8.11, 2.048], [-4.013, -2.317, 2.048], [-6.02, 1.158, 2.048], [-8.027, 4.634, 2.048], [-2.007, 1.158, 4.506], [-4.013, 4.634, 4.506], [-8.027, -2.317, 4.506], [-2.007, 8.11, 4.506], [-4.013, -2.317, 4.506], [-6.02, 1.158, 4.506], [-8.027, 4.634, 4.506], [-8.027, -4.634, 5.325], [-2.007, 5.793, 5.325], [-6.02, -1.158, 5.325], [-8.027, 2.317, 5.325], [-2.007, -1.158, 5.325], [-4.013, 2.317, 5.325], [-6.02, 5.793, 5.325], [-7.993, -4.61, 7.727], [-4.07, 2.368, 7.727], [-5.987, -1.131, 7.757], [-6.003, 5.722, 7.806], [-2.03, -1.143, 7.79], [-1.964, 5.774, 7.808], [-8.002, 2.278, 7.866], [-2.009, 3.467, 8.628], [-5.926, -3.444, 8.629], [-4.026, 0.086, 8.66], [-8.039, -6.922, 8.67], [-3.975, 6.888, 8.699], [-6.075, 3.463, 8.848], [-7.983, -0.068, 8.781], [-1.508, 0.083, 10.748], [-7.932, -3.953, 10.811], [-4.172, -1.999, 10.826], [-3.891, 2.508, 10.865], [-3.717, 6.245, 11.247], [-7.527, -0.751, 11.239], [-7.839, 2.771, 11.746], [-3.042, 8.658, 12.356], [-5.511, 4.813, 12.346], [-5.675, 0.537, 12.452], [-1.677, 5.278, 12.467], [-5.466, -4.217, 12.668], [-0.339, 0.813, 12.806], [-1.954, 2.803, 13.281], [-6.454, -1.894, 14.271], [-4.36, 6.92, 14.462], [-3.13, 0.097, 14.361], [-2.378, 9.611, 14.56], [-6.725, 5.486, 14.74], [-6.073, 1.092, 14.726], [-1.58, 4.542, 14.759], [-8.835, 0.371, 14.873], [-7.567, 3.154, 14.965], [-4.449, 3.453, 15.009], [-7.61, -4.889, 15.273], [-2.998, 8.16, 16.592], [-5.478, -3.376, 16.566], [-2.081, 2.879, 16.532], [-6.211, -0.518, 16.622], [-9.178, 2.861, 16.69], [-2.626, 5.505, 16.687], [-8.175, -2.236, 16.718], [-1.522, 0.26, 16.669], [-4.264, 1.165, 16.67], [-5.182, 6.013, 16.767], [-6.694, 1.965, 16.846], [-7.122, 4.494, 16.892], [-6.427, -2.155, 18.447], [-2.636, 1.473, 18.457], [-7.831, 3.063, 18.683], [-3.657, 6.752, 18.479], [-7.684, -4.964, 18.595], [-3.579, -1.482, 18.125], [-8.653, 0.137, 18.468], [-4.68, 3.711, 18.532], [-5.664, 0.746, 18.63], [-1.727, 4.158, 18.554], [-6.767, 6.138, 18.652], [-2.55, 9.467, 18.614], [-6.2, -0.712, 20.43], [-2.166, 2.782, 20.454], [-7.153, 4.568, 20.494], [-3.172, 8.032, 20.447], [-8.146, -2.371, 20.362], [-4.102, 1.095, 20.408], [-9.21, 2.841, 20.572], [-5.121, 6.278, 20.419], [-5.736, -3.237, 20.512], [-1.686, 0.25, 20.399], [-6.653, 1.966, 20.486], [-2.67, 5.472, 20.375], [-7.636, -5.0, 21.901], [-3.694, -1.567, 21.668], [-8.667, 0.259, 21.822], [-4.687, 3.702, 21.87], [-6.686, -2.084, 22.468], [-2.669, 1.365, 22.444], [-7.659, 3.128, 22.516], [-3.666, 6.583, 22.436], [-5.639, 0.766, 23.099], [-1.647, 4.301, 22.996], [-6.649, 6.032, 23.286], [-2.727, 9.48, 23.093], [-5.16, -1.794, 24.5], [-1.192, 1.661, 24.445], [-6.163, 3.385, 24.522], [-2.177, 6.878, 24.442], [-7.703, -0.896, 24.444], [-3.633, 2.507, 24.501], [-8.66, 4.248, 24.532], [-4.642, 7.712, 24.487], [-7.196, -3.535, 24.438], [-3.166, -0.081, 24.456], [-8.159, 1.705, 24.496], [-4.123, 5.15, 24.466], [-7.741, -4.932, 26.298], [-3.593, -1.519, 26.352], [-8.734, 0.237, 26.316], [-4.632, 3.76, 26.365], [-2.613, 9.471, 26.41], [-6.582, 5.96, 26.87], [-1.707, 4.238, 26.367], [-5.635, 0.813, 26.495], [-6.762, -2.095, 26.28], [-2.591, 1.264, 26.381], [-7.62, 3.111, 26.417], [-3.611, 6.533, 26.385]]}}, {"contact_face": "(01-12)", "contact_strains_percent": [5.9, 4.7], "area_angstrom2": 97.6, "formula": "Ge104La22Ni59", "electron_barrier_eV": 0.56, "hole_barrier_eV": 0.09, "interface_energy_J_per_m2": -0.8, "rough_electron_barriers_at_the_semiconductors_upper_and_lower_faces_from_the_field_in_its_middle_eV": [0.69, 0.44], "depth_of_the_deepest_atom_whose_bonding_differs_from_the_bulks_angstrom": 4.1, "k_mesh": [4, 4, 1], "largest_force_eV_per_angstrom": 0.117, "relaxation_settled": true, "thickest_mixed_layer_angstrom": 3.7, "contact_atoms": 81, "contact_atoms_over_3.6_angstrom_from_the_semiconductors": 27, "structure_from_the_learned_potential": {"lattice_angstrom": [[-2.007, 10.427, 0.0], [-8.027, -6.951, 0.0], [4.852, -1.409, 37.282]], "species": ["Ni", "Ni", "Ni", "Ni", "Ni", "Ni", "Ni", "Ni", "Ge", "Ni", "Ge", "La", "Ni", "Ni", "Ni", "La", "Ge", "Ge", "Ge", "Ge", "Ni", "Ni", "Ge", "Ge", "La", "La", "Ni", "La", "Ni", "Ge", "Ge", "Ge", "Ge", "Ge", "Ge", "Ge", "Ge", "Ge", "Ge", "Ge", "Ge", "Ge", "Ge", "Ge", "Ge", "Ge", "Ge", "Ge", "Ge", "Ge", "Ge", "Ge", "Ge", "Ge", "Ge", "Ge", "Ge", "Ge", "Ge", "Ge", "Ge", "Ge", "Ge", "Ge", "Ge", "Ge", "Ge", "Ge", "Ge", "Ge", "Ge", "Ge", "Ge", "Ge", "Ge", "Ge", "Ge", "Ge", "Ge", "Ge", "Ge", "Ge", "Ge", "Ge", "Ge", "Ge", "Ge", "Ge", "Ge", "Ge", "Ge", "Ge", "Ge", "Ge", "Ge", "Ge", "Ge", "Ge", "Ge", "Ge", "Ge", "Ge", "Ge", "Ge", "Ge", "Ge", "Ge", "Ge", "Ge", "Ge", "Ge", "Ge", "Ge", "Ge", "La", "Ni", "Ge", "La", "La", "Ni", "Ge", "Ge", "Ge", "Ge", "Ni", "Ni", "Ge", "La", "Ge", "Ni", "Ni", "Ni", "La", "Ni", "Ni", "Ni", "Ge", "Ge", "Ge", "Ge", "Ni", "Ni", "La", "Ni", "Ni", "Ni", "La", "Ni", "Ni", "Ni", "Ni", "La", "La", "Ni", "Ni", "Ni", "Ni", "La", "La", "Ni", "Ni", "Ni", "Ni", "Ni", "Ni", "Ni", "Ni", "Ni", "Ni", "Ni", "Ni", "La", "La", "Ni", "Ni", "La", "La", "Ni", "Ni", "Ni", "Ni", "La", "La", "Ni", "Ni"], "cartesian_positions_angstrom": [[-2.773, 7.256, -15.107], [-2.249, 4.344, -15.023], [-1.188, -0.749, -14.978], [-1.964, 1.934, -14.85], [-5.882, 1.037, -13.868], [-4.178, 4.732, -13.806], [-4.52, -3.896, -13.735], [-5.048, -1.394, -13.717], [-3.004, -0.018, -13.656], [-6.21, 3.488, -13.501], [-4.203, 6.992, -13.264], [-7.99, -3.164, -13.314], [-2.082, 5.942, -13.17], [-0.515, 0.714, -13.066], [-3.917, 2.29, -13.203], [-8.948, 1.919, -12.897], [-7.756, 5.017, -12.433], [-6.375, -0.554, -11.985], [-5.706, 1.888, -11.677], [-2.14, 1.926, -11.901], [-3.88, 0.312, -11.372], [-3.169, 7.336, -11.162], [-1.476, -0.675, -11.212], [-9.063, -0.837, -11.138], [-3.87, 4.406, -11.056], [-4.243, -2.636, -11.062], [-6.634, 3.756, -10.915], [-7.809, -4.804, -10.183], [-7.225, -1.819, -10.148], [-4.045, 0.086, -8.946], [-3.948, 6.925, -8.878], [-8.008, -0.015, -8.704], [-2.092, 3.432, -8.624], [-6.119, 3.487, -8.695], [-2.177, 10.197, -8.647], [-5.939, -3.277, -8.521], [-6.008, 1.168, -7.829], [-8.11, -2.314, -7.77], [-3.869, -2.196, -7.806], [-4.088, 4.648, -7.777], [-2.09, 1.106, -7.78], [-2.015, 7.951, -7.773], [-8.096, 4.645, -7.781], [-8.027, -2.317, -5.325], [-2.007, 8.11, -5.325], [-6.02, 1.158, -5.325], [-8.027, 4.634, -5.325], [-2.007, 1.158, -5.325], [-4.013, 4.634, -5.325], [-4.013, -2.317, -5.325], [-6.02, -1.158, -4.506], [-8.027, 2.317, -4.506], [-4.013, 2.317, -4.506], [-6.02, 5.793, -4.506], [-8.027, -4.634, -4.506], [-2.007, 5.793, -4.506], [-2.007, -1.158, -4.506], [-6.02, -1.158, -2.048], [-8.027, 2.317, -2.048], [-4.013, 2.317, -2.048], [-6.02, 5.793, -2.048], [-8.027, -4.634, -2.048], [-2.007, 5.793, -2.048], [-2.007, -1.158, -2.048], [-4.013, 0.0, -1.229], [-6.02, 3.476, -1.229], [-2.007, 3.476, -1.229], [-4.013, 6.951, -1.229], [-6.02, -3.476, -1.229], [-8.027, 0.0, -1.229], [-2.007, 10.427, -1.229], [-4.013, 0.0, 1.229], [-6.02, 3.476, 1.229], [-2.007, 3.476, 1.229], [-4.013, 6.951, 1.229], [-6.02, -3.476, 1.229], [-8.027, 0.0, 1.229], [0.0, 0.0, 1.229], [-2.007, 1.158, 2.048], [-4.013, 4.634, 2.048], [-8.027, -2.317, 2.048], [-2.007, 8.11, 2.048], [-4.013, -2.317, 2.048], [-6.02, 1.158, 2.048], [-8.027, 4.634, 2.048], [-2.007, 1.158, 4.506], [-4.013, 4.634, 4.506], [-8.027, -2.317, 4.506], [-2.007, 8.11, 4.506], [-4.013, -2.317, 4.506], [-6.02, 1.158, 4.506], [-8.027, 4.634, 4.506], [-8.027, -4.634, 5.325], [-2.007, 5.793, 5.325], [-6.02, -1.158, 5.325], [-8.027, 2.317, 5.325], [-2.007, -1.158, 5.325], [-4.013, 2.317, 5.325], [-6.02, 5.793, 5.325], [-4.046, 2.206, 7.679], [-6.09, 5.913, 7.752], [-1.997, 5.849, 7.768], [-8.052, 2.362, 7.825], [-6.05, -1.176, 7.856], [-2.009, -1.039, 7.84], [-8.075, -4.654, 7.867], [-5.904, 3.585, 8.447], [-2.176, 3.486, 8.598], [-4.027, 7.018, 8.535], [-8.011, 0.07, 8.765], [-6.112, -3.517, 8.863], [-4.085, 0.015, 8.809], [-10.008, 3.509, 8.928], [-4.165, 3.686, 10.383], [-8.592, -2.052, 10.928], [-6.775, -4.649, 10.892], [-4.047, 6.103, 10.844], [-7.032, 2.425, 11.123], [-2.765, -1.227, 11.38], [-9.945, 3.41, 11.247], [-6.103, -0.4, 11.919], [-6.517, 5.966, 11.473], [-1.074, 1.863, 11.841], [-9.72, 1.274, 11.974], [-8.122, -0.055, 13.14], [-2.815, 6.405, 12.76], [-6.956, -5.658, 13.047], [-3.482, 3.116, 13.334], [-9.115, -1.983, 14.238], [-6.67, 4.46, 13.342], [-5.314, 0.561, 13.8], [-8.478, 2.58, 13.761], [-5.772, -2.677, 13.924], [-0.894, -0.009, 13.714], [-8.544, -4.272, 14.18], [-4.359, 8.215, 13.96], [-5.084, 6.011, 13.836], [-3.119, 0.074, 14.357], [-2.057, 8.089, 14.63], [-6.315, 2.556, 14.609], [-3.164, 5.976, 15.097], [-4.958, 4.291, 15.681], [-7.247, -0.069, 15.961], [-4.36, 1.826, 15.796], [-4.18, -1.04, 15.997], [-5.519, 7.07, 15.932], [-6.145, -5.489, 15.979], [-1.659, -1.349, 16.05], [-2.446, 3.75, 15.878], [-8.049, -2.939, 16.333], [-9.111, 2.254, 16.465], [-2.414, 6.422, 17.495], [-1.497, 1.246, 16.946], [-5.668, -2.607, 17.058], [-6.578, 2.715, 17.022], [-3.018, -1.996, 17.91], [-3.919, 3.288, 17.75], [-5.728, 5.514, 18.184], [-4.791, 0.433, 18.215], [-1.517, 3.728, 18.304], [-2.683, 9.219, 18.286], [-7.171, -4.124, 18.368], [-8.085, 1.157, 18.416], [-7.621, -1.561, 18.381], [-8.624, 3.691, 18.364], [-2.838, 2.106, 19.626], [-3.872, 7.338, 19.771], [-2.44, -0.422, 19.694], [-3.321, 4.765, 19.72], [-0.467, 1.2, 19.663], [-1.285, 6.45, 19.918], [-6.239, 2.821, 19.988], [-5.228, -2.465, 19.854], [-6.963, -0.022, 20.268], [-6.032, -5.314, 20.274], [-1.58, 9.161, 20.838], [-0.458, 3.961, 20.984], [-4.422, 0.457, 21.036], [-5.395, 5.636, 21.052], [-1.994, 0.949, 21.621], [-2.883, 6.195, 21.706], [-2.876, -1.901, 22.068], [-3.747, 3.232, 21.971], [-8.404, -0.173, 22.263], [-7.705, -5.513, 21.96]]}, "structure_relaxed_in_r2scan": {"lattice_angstrom": [[-2.007, 10.427, 0.0], [-8.027, -6.951, 0.0], [4.843, -1.417, 37.303]], "species": ["Ni", "Ni", "Ni", "Ni", "Ni", "Ni", "Ni", "Ni", "Ge", "Ni", "Ge", "La", "Ni", "Ni", "Ni", "La", "Ge", "Ge", "Ge", "Ge", "Ni", "Ni", "Ge", "Ge", "La", "La", "Ni", "La", "Ni", "Ge", "Ge", "Ge", "Ge", "Ge", "Ge", "Ge", "Ge", "Ge", "Ge", "Ge", "Ge", "Ge", "Ge", "Ge", "Ge", "Ge", "Ge", "Ge", "Ge", "Ge", "Ge", "Ge", "Ge", "Ge", "Ge", "Ge", "Ge", "Ge", "Ge", "Ge", "Ge", "Ge", "Ge", "Ge", "Ge", "Ge", "Ge", "Ge", "Ge", "Ge", "Ge", "Ge", "Ge", "Ge", "Ge", "Ge", "Ge", "Ge", "Ge", "Ge", "Ge", "Ge", "Ge", "Ge", "Ge", "Ge", "Ge", "Ge", "Ge", "Ge", "Ge", "Ge", "Ge", "Ge", "Ge", "Ge", "Ge", "Ge", "Ge", "Ge", "Ge", "Ge", "Ge", "Ge", "Ge", "Ge", "Ge", "Ge", "Ge", "Ge", "Ge", "Ge", "Ge", "Ge", "La", "Ni", "Ge", "La", "La", "Ni", "Ge", "Ge", "Ge", "Ge", "Ni", "Ni", "Ge", "La", "Ge", "Ni", "Ni", "Ni", "La", "Ni", "Ni", "Ni", "Ge", "Ge", "Ge", "Ge", "Ni", "Ni", "La", "Ni", "Ni", "Ni", "La", "Ni", "Ni", "Ni", "Ni", "La", "La", "Ni", "Ni", "Ni", "Ni", "La", "La", "Ni", "Ni", "Ni", "Ni", "Ni", "Ni", "Ni", "Ni", "Ni", "Ni", "Ni", "Ni", "La", "La", "Ni", "Ni", "La", "La", "Ni", "Ni", "Ni", "Ni", "La", "La", "Ni", "Ni"], "cartesian_positions_angstrom": [[-2.75, 7.395, -15.057], [-2.263, 4.249, -14.948], [-1.192, -0.664, -15.03], [-1.947, 1.876, -14.969], [-5.675, 1.05, -13.917], [-4.188, 4.773, -13.773], [-4.473, -3.802, -13.788], [-5.073, -1.386, -13.751], [-3.081, 0.003, -13.675], [-6.153, 3.44, -13.513], [-4.194, 7.045, -13.254], [-8.111, -3.204, -13.254], [-2.068, 5.968, -13.208], [-0.798, 0.747, -13.049], [-3.742, 2.364, -13.15], [-8.981, 2.004, -12.895], [-7.539, 5.093, -12.474], [-6.397, -0.535, -12.02], [-5.644, 1.881, -11.697], [-2.208, 1.987, -11.541], [-3.881, 0.308, -11.319], [-3.149, 7.389, -11.149], [-1.533, -0.662, -11.226], [-9.009, -0.739, -11.175], [-3.931, 4.53, -11.046], [-4.233, -2.591, -11.012], [-6.602, 3.734, -10.939], [-7.617, -4.93, -10.308], [-7.263, -1.912, -10.162], [-4.044, 0.084, -8.917], [-3.928, 6.942, -8.872], [-8.014, -0.046, -8.718], [-2.058, 3.35, -8.675], [-6.133, 3.474, -8.701], [-2.14, 10.201, -8.627], [-5.955, -3.318, -8.492], [-6.018, 1.153, -7.836], [-8.115, -2.357, -7.78], [-3.875, -2.214, -7.803], [-4.073, 4.618, -7.81], [-2.072, 1.062, -7.765], [-1.996, 7.95, -7.766], [-8.067, 4.636, -7.75], [-8.027, -2.317, -5.325], [-2.007, 8.11, -5.325], [-6.02, 1.158, -5.325], [-8.027, 4.634, -5.325], [-2.007, 1.158, -5.325], [-4.013, 4.634, -5.325], [-4.013, -2.317, -5.325], [-6.02, -1.158, -4.506], [-8.027, 2.317, -4.506], [-4.013, 2.317, -4.506], [-6.02, 5.793, -4.506], [-8.027, -4.634, -4.506], [-2.007, 5.793, -4.506], [-2.007, -1.158, -4.506], [-6.02, -1.158, -2.048], [-8.027, 2.317, -2.048], [-4.013, 2.317, -2.048], [-6.02, 5.793, -2.048], [-8.027, -4.634, -2.048], [-2.007, 5.793, -2.048], [-2.007, -1.158, -2.048], [-4.013, 0.0, -1.229], [-6.02, 3.476, -1.229], [-2.007, 3.476, -1.229], [-4.013, 6.951, -1.229], [-6.02, -3.476, -1.229], [-8.027, 0.0, -1.229], [-2.007, 10.427, -1.229], [-4.013, 0.0, 1.229], [-6.02, 3.476, 1.229], [-2.007, 3.476, 1.229], [-4.013, 6.951, 1.229], [-6.02, -3.476, 1.229], [-8.027, 0.0, 1.229], [0.0, 0.0, 1.229], [-2.007, 1.158, 2.048], [-4.013, 4.634, 2.048], [-8.027, -2.317, 2.048], [-2.007, 8.11, 2.048], [-4.013, -2.317, 2.048], [-6.02, 1.158, 2.048], [-8.027, 4.634, 2.048], [-2.007, 1.158, 4.506], [-4.013, 4.634, 4.506], [-8.027, -2.317, 4.506], [-2.007, 8.11, 4.506], [-4.013, -2.317, 4.506], [-6.02, 1.158, 4.506], [-8.027, 4.634, 4.506], [-8.027, -4.634, 5.325], [-2.007, 5.793, 5.325], [-6.02, -1.158, 5.325], [-8.027, 2.317, 5.325], [-2.007, -1.158, 5.325], [-4.013, 2.317, 5.325], [-6.02, 5.793, 5.325], [-4.025, 2.192, 7.673], [-6.087, 5.897, 7.749], [-1.986, 5.875, 7.765], [-8.048, 2.366, 7.82], [-6.034, -1.175, 7.864], [-2.022, -1.06, 7.852], [-8.087, -4.678, 7.868], [-5.881, 3.572, 8.419], [-2.159, 3.506, 8.572], [-4.029, 6.991, 8.56], [-7.992, 0.087, 8.76], [-6.104, -3.556, 8.85], [-4.081, 0.02, 8.846], [-10.022, 3.487, 8.915], [-4.118, 3.582, 10.342], [-8.563, -2.009, 10.92], [-6.748, -4.709, 10.889], [-4.059, 6.002, 10.872], [-7.033, 2.453, 11.098], [-2.886, -1.334, 11.398], [-9.965, 3.415, 11.237], [-6.06, -0.363, 11.896], [-6.543, 6.095, 11.522], [-1.025, 1.914, 11.826], [-9.735, 1.286, 11.955], [-8.106, -0.035, 13.171], [-2.804, 6.433, 12.779], [-6.975, -5.648, 13.102], [-3.488, 3.124, 13.297], [-9.126, -1.957, 14.24], [-6.681, 4.444, 13.293], [-5.358, 0.54, 13.848], [-8.503, 2.591, 13.772], [-5.839, -2.623, 13.905], [-0.933, -0.037, 13.652], [-8.566, -4.249, 14.194], [-4.401, 8.229, 13.988], [-5.126, 6.02, 13.871], [-3.135, 0.091, 14.328], [-2.096, 8.125, 14.628], [-6.343, 2.549, 14.6], [-3.185, 5.977, 15.093], [-4.958, 4.286, 15.69], [-7.247, -0.079, 15.99], [-4.345, 1.842, 15.784], [-4.228, -1.023, 15.956], [-5.549, 7.1, 15.94], [-6.065, -5.426, 15.99], [-1.697, -1.296, 16.054], [-2.442, 3.721, 15.863], [-8.055, -2.954, 16.384], [-9.068, 2.245, 16.446], [-2.411, 6.39, 17.487], [-1.458, 1.253, 16.868], [-5.663, -2.586, 17.101], [-6.586, 2.708, 17.017], [-3.026, -1.978, 17.915], [-3.865, 3.274, 17.767], [-5.684, 5.524, 18.2], [-4.732, 0.402, 18.234], [-1.489, 3.708, 18.352], [-2.667, 9.169, 18.263], [-7.163, -4.123, 18.379], [-8.108, 1.137, 18.426], [-7.616, -1.562, 18.42], [-8.649, 3.721, 18.35], [-2.816, 2.11, 19.655], [-3.885, 7.351, 19.761], [-2.395, -0.397, 19.686], [-3.302, 4.754, 19.743], [-0.445, 1.235, 19.704], [-1.286, 6.423, 19.942], [-6.221, 2.822, 19.916], [-5.233, -2.493, 19.95], [-6.955, -0.025, 20.287], [-6.045, -5.302, 20.275], [-1.577, 9.156, 20.79], [-0.489, 3.956, 21.023], [-4.381, 0.494, 21.064], [-5.387, 5.65, 21.088], [-1.968, 0.962, 21.646], [-2.915, 6.206, 21.71], [-2.84, -1.848, 22.128], [-3.79, 3.262, 22.028], [-8.368, -0.099, 22.278], [-7.636, -5.538, 22.024]]}}, {"contact_face": "(01-12)", "contact_strains_percent": [5.9, 4.7], "area_angstrom2": 97.6, "formula": "Ge100La26Ni72", "electron_barrier_eV": 0.49, "hole_barrier_eV": 0.16, "interface_energy_J_per_m2": -0.63, "depth_of_the_deepest_atom_whose_bonding_differs_from_the_bulks_angstrom": 4.2, "k_mesh": [4, 4, 1], "largest_force_eV_per_angstrom": 0.053, "relaxation_settled": true, "thickest_mixed_layer_angstrom": 3.3, "contact_atoms": 98, "contact_atoms_over_3.6_angstrom_from_the_semiconductors": 51, "structure_from_the_learned_potential": {"lattice_angstrom": [[-2.007, 10.427, 0.0], [-8.027, -6.951, 0.0], [-3.711, 2.873, 39.302]], "species": ["Ni", "Ni", "Ni", "Ni", "Ni", "Ni", "La", "Ni", "Ni", "La", "La", "La", "Ni", "Ni", "Ni", "Ge", "Ni", "Ge", "Ge", "Ge", "Ni", "Ge", "Ni", "Ni", "Ge", "Ge", "Ni", "La", "La", "Ge", "La", "Ni", "Ni", "Ge", "Ge", "Ge", "Ge", "Ge", "Ge", "Ge", "Ge", "Ge", "Ge", "Ge", "Ge", "Ge", "Ge", "Ge", "Ge", "Ge", "Ge", "Ge", "Ge", "Ge", "Ge", "Ge", "Ge", "Ge", "Ge", "Ge", "Ge", "Ge", "Ge", "Ge", "Ge", "Ge", "Ge", "Ge", "Ge", "Ge", "Ge", "Ge", "Ge", "Ge", "Ge", "Ge", "Ge", "Ge", "Ge", "Ge", "Ge", "Ge", "Ge", "Ge", "Ge", "Ge", "Ge", "Ge", "Ge", "Ge", "Ge", "Ge", "Ge", "Ge", "Ge", "Ge", "Ge", "Ge", "Ge", "Ge", "Ge", "Ge", "Ge", "Ge", "Ge", "Ge", "Ge", "Ge", "Ge", "Ge", "Ge", "Ge", "Ge", "Ge", "Ge", "Ge", "Ge", "Ni", "La", "La", "Ge", "Ge", "La", "Ni", "Ni", "Ni", "Ni", "Ge", "Ge", "Ni", "Ge", "Ge", "Ni", "Ni", "Ge", "Ge", "La", "Ni", "Ni", "La", "La", "La", "Ni", "Ni", "Ni", "Ni", "Ni", "Ni", "Ni", "Ni", "Ni", "Ni", "Ni", "Ni", "Ni", "Ni", "La", "La", "Ni", "Ni", "La", "La", "Ni", "Ni", "Ni", "Ni", "La", "La", "Ni", "Ni", "Ni", "Ni", "Ni", "Ni", "Ni", "Ni", "Ni", "Ni", "Ni", "Ni", "La", "La", "Ni", "Ni", "La", "La", "Ni", "Ni", "Ni", "Ni", "La", "La", "Ni", "Ni", "Ni", "Ni", "Ni", "Ni"], "cartesian_positions_angstrom": [[-7.702, 3.258, -15.287], [-0.056, 0.445, -15.415], [-3.068, 1.434, -15.366], [-6.37, -4.642, -15.256], [-5.299, 2.364, -15.223], [-3.373, 3.976, -15.181], [-2.37, -1.605, -14.812], [-5.312, -2.416, -14.634], [-2.52, 6.152, -14.657], [-7.678, -0.734, -14.074], [-5.584, 5.414, -14.101], [-1.258, 2.426, -13.895], [-4.583, 0.304, -13.724], [-9.642, 2.195, -13.743], [-8.632, 4.296, -13.349], [-6.679, 2.43, -13.394], [-4.193, 2.736, -13.079], [-6.481, -3.706, -13.081], [-2.49, 7.224, -12.577], [-4.469, -1.835, -12.417], [-2.579, 4.865, -12.506], [-8.577, 1.914, -11.629], [-4.448, 6.753, -11.332], [-8.267, -0.398, -11.119], [-4.598, 4.371, -11.336], [-2.566, 2.75, -11.047], [-6.36, -2.433, -11.042], [-1.675, -0.628, -11.019], [-5.643, 0.85, -10.961], [-0.526, 4.322, -11.519], [-7.719, 4.83, -10.798], [-2.235, 7.429, -10.152], [-4.097, -2.156, -10.09], [-4.172, 6.928, -8.957], [-8.098, -0.062, -8.795], [-6.039, -3.234, -8.784], [-5.905, 3.438, -8.73], [-7.886, -6.786, -8.695], [-3.89, -0.059, -8.634], [-2.068, 3.444, -8.631], [-1.994, 8.251, -7.875], [-6.014, 1.098, -7.804], [-4.017, 4.686, -7.796], [-1.923, 1.161, -7.752], [-7.905, 4.777, -7.758], [-8.076, -2.303, -7.786], [-3.99, -2.312, -7.714], [-8.027, -2.317, -5.325], [-2.007, 8.11, -5.325], [-6.02, 1.158, -5.325], [-8.027, 4.634, -5.325], [-2.007, 1.158, -5.325], [-4.013, 4.634, -5.325], [-4.013, -2.317, -5.325], [-6.02, -1.158, -4.506], [-8.027, 2.317, -4.506], [-4.013, 2.317, -4.506], [-6.02, 5.793, -4.506], [-8.027, -4.634, -4.506], [-2.007, 5.793, -4.506], [-2.007, -1.158, -4.506], [-6.02, -1.158, -2.048], [-8.027, 2.317, -2.048], [-4.013, 2.317, -2.048], [-6.02, 5.793, -2.048], [-8.027, -4.634, -2.048], [-2.007, 5.793, -2.048], [-2.007, -1.158, -2.048], [-4.013, 0.0, -1.229], [-6.02, 3.476, -1.229], [-2.007, 3.476, -1.229], [-4.013, 6.951, -1.229], [-6.02, -3.476, -1.229], [-8.027, 0.0, -1.229], [-2.007, 10.427, -1.229], [-4.013, 0.0, 1.229], [-6.02, 3.476, 1.229], [-2.007, 3.476, 1.229], [-4.013, 6.951, 1.229], [-6.02, -3.476, 1.229], [-8.027, 0.0, 1.229], [0.0, 0.0, 1.229], [-2.007, 1.158, 2.048], [-4.013, 4.634, 2.048], [-8.027, -2.317, 2.048], [-2.007, 8.11, 2.048], [-4.013, -2.317, 2.048], [-6.02, 1.158, 2.048], [-8.027, 4.634, 2.048], [-2.007, 1.158, 4.506], [-4.013, 4.634, 4.506], [-8.027, -2.317, 4.506], [-2.007, 8.11, 4.506], [-4.013, -2.317, 4.506], [-6.02, 1.158, 4.506], [-8.027, 4.634, 4.506], [-8.027, -4.634, 5.325], [-2.007, 5.793, 5.325], [-6.02, -1.158, 5.325], [-8.027, 2.317, 5.325], [-2.007, -1.158, 5.325], [-4.013, 2.317, 5.325], [-6.02, 5.793, 5.325], [-6.019, -1.199, 7.757], [-6.135, 5.714, 7.762], [-4.022, 2.309, 7.777], [-7.95, -4.546, 7.775], [-1.978, -1.124, 7.802], [-2.124, 5.961, 7.808], [-7.96, 2.262, 7.861], [-2.016, 3.6, 8.376], [-4.052, -0.053, 8.632], [-7.915, -6.858, 8.688], [-4.323, 6.96, 8.757], [-5.927, 3.439, 8.806], [-5.962, -3.401, 8.81], [-7.97, -0.16, 8.819], [-1.724, 4.819, 10.305], [-1.983, 1.465, 10.428], [-2.16, 8.062, 10.497], [-3.964, 5.024, 10.889], [-3.918, -1.119, 10.972], [-7.763, 4.792, 11.144], [-5.737, -2.573, 11.031], [-5.497, 3.29, 11.142], [-7.875, -0.721, 11.12], [-5.054, 7.106, 11.156], [-7.034, 1.512, 11.278], [-7.927, -3.166, 11.305], [-2.075, -1.135, 12.248], [-5.979, -0.478, 12.46], [-0.311, 0.158, 12.838], [-4.917, 5.22, 13.037], [-8.121, -4.554, 13.218], [-3.651, 7.207, 13.171], [-6.035, 3.25, 13.487], [-2.016, 4.638, 13.361], [-7.216, -2.247, 13.423], [-8.26, 4.145, 13.87], [-4.633, -2.868, 14.044], [-3.389, 0.936, 14.043], [-8.604, 1.318, 14.172], [-3.459, 9.039, 14.573], [-6.251, -0.209, 14.745], [-0.368, 0.647, 15.142], [-6.374, 4.899, 15.17], [-4.02, 3.821, 15.106], [-5.71, 2.055, 15.406], [-6.804, -4.42, 15.246], [-1.343, 2.921, 15.286], [-4.794, 0.145, 16.536], [-1.957, 9.095, 16.51], [-2.441, -0.407, 16.476], [-7.584, 1.185, 16.586], [-3.232, 2.076, 16.57], [-8.179, 3.861, 16.394], [-7.465, -1.978, 16.458], [-4.039, 6.567, 16.3], [-5.182, -4.222, 17.01], [-2.353, 4.37, 16.954], [-8.442, -5.215, 17.765], [-5.473, 3.542, 17.759], [-4.311, -1.958, 17.574], [-9.448, -0.075, 17.653], [-3.468, 0.67, 18.486], [-8.519, 2.463, 18.406], [-3.48, 8.889, 18.739], [-6.377, 0.26, 18.787], [-7.812, 4.764, 18.853], [-2.816, 3.019, 18.918], [-5.696, 6.416, 18.927], [-8.812, -2.253, 18.899], [-6.161, -3.105, 18.907], [-3.223, 5.564, 18.91], [-6.984, 2.813, 20.292], [-1.921, 1.071, 20.282], [-4.51, 1.934, 20.332], [-9.541, 3.688, 20.254], [-4.916, 4.477, 20.327], [-7.911, -4.172, 20.268], [-9.249, 0.286, 20.481], [-4.224, -1.516, 20.516], [-7.195, -1.858, 20.762], [-4.165, 6.792, 20.859], [-2.259, 4.044, 21.418], [-7.31, 5.769, 21.445], [-6.315, 0.659, 21.622], [-3.349, 9.254, 21.63], [-5.522, 3.058, 22.229], [-0.432, 1.405, 22.162], [-3.213, 0.777, 22.702], [-8.694, 2.681, 22.698], [-7.604, -3.269, 22.659], [-4.621, 5.319, 22.692], [-5.744, -1.546, 22.763], [-2.753, 7.129, 22.873], [-8.131, -0.725, 22.755], [-3.116, -2.607, 22.897]]}, "structure_relaxed_in_r2scan": {"lattice_angstrom": [[-2.007, 10.427, 0.0], [-8.027, -6.951, 0.0], [-3.716, 2.883, 39.323]], "species": ["Ni", "Ni", "Ni", "Ni", "Ni", "Ni", "La", "Ni", "Ni", "La", "La", "La", "Ni", "Ni", "Ni", "Ge", "Ni", "Ge", "Ge", "Ge", "Ni", "Ge", "Ni", "Ni", "Ge", "Ge", "Ni", "La", "La", "Ge", "La", "Ni", "Ni", "Ge", "Ge", "Ge", "Ge", "Ge", "Ge", "Ge", "Ge", "Ge", "Ge", "Ge", "Ge", "Ge", "Ge", "Ge", "Ge", "Ge", "Ge", "Ge", "Ge", "Ge", "Ge", "Ge", "Ge", "Ge", "Ge", "Ge", "Ge", "Ge", "Ge", "Ge", "Ge", "Ge", "Ge", "Ge", "Ge", "Ge", "Ge", "Ge", "Ge", "Ge", "Ge", "Ge", "Ge", "Ge", "Ge", "Ge", "Ge", "Ge", "Ge", "Ge", "Ge", "Ge", "Ge", "Ge", "Ge", "Ge", "Ge", "Ge", "Ge", "Ge", "Ge", "Ge", "Ge", "Ge", "Ge", "Ge", "Ge", "Ge", "Ge", "Ge", "Ge", "Ge", "Ge", "Ge", "Ge", "Ge", "Ge", "Ge", "Ge", "Ge", "Ge", "Ge", "Ge", "Ni", "La", "La", "Ge", "Ge", "La", "Ni", "Ni", "Ni", "Ni", "Ge", "Ge", "Ni", "Ge", "Ge", "Ni", "Ni", "Ge", "Ge", "La", "Ni", "Ni", "La", "La", "La", "Ni", "Ni", "Ni", "Ni", "Ni", "Ni", "Ni", "Ni", "Ni", "Ni", "Ni", "Ni", "Ni", "Ni", "La", "La", "Ni", "Ni", "La", "La", "Ni", "Ni", "Ni", "Ni", "La", "La", "Ni", "Ni", "Ni", "Ni", "Ni", "Ni", "Ni", "Ni", "Ni", "Ni", "Ni", "Ni", "La", "La", "Ni", "Ni", "La", "La", "Ni", "Ni", "Ni", "Ni", "La", "La", "Ni", "Ni", "Ni", "Ni", "Ni", "Ni"], "cartesian_positions_angstrom": [[-7.686, 3.255, -15.296], [-0.05, 0.429, -15.437], [-3.063, 1.414, -15.375], [-6.345, -4.624, -15.24], [-5.301, 2.345, -15.209], [-3.371, 3.99, -15.174], [-2.357, -1.648, -14.793], [-5.294, -2.409, -14.649], [-2.53, 6.176, -14.646], [-7.645, -0.695, -14.094], [-5.601, 5.396, -14.073], [-1.258, 2.397, -13.899], [-4.562, 0.27, -13.724], [-9.64, 2.209, -13.73], [-8.598, 4.327, -13.373], [-6.698, 2.421, -13.377], [-4.203, 2.736, -13.056], [-6.508, -3.651, -13.069], [-2.453, 7.223, -12.542], [-4.446, -1.863, -12.421], [-2.614, 4.852, -12.536], [-8.552, 1.926, -11.617], [-4.474, 6.74, -11.372], [-8.367, -0.391, -11.147], [-4.606, 4.335, -11.315], [-2.541, 2.752, -11.038], [-6.364, -2.375, -11.008], [-1.682, -0.644, -11.008], [-5.611, 0.862, -10.96], [-0.516, 4.33, -11.57], [-7.722, 4.835, -10.823], [-2.268, 7.415, -10.057], [-4.062, -2.12, -10.076], [-4.224, 6.907, -8.978], [-8.08, -0.079, -8.821], [-6.042, -3.243, -8.79], [-5.925, 3.438, -8.708], [-7.868, -6.796, -8.701], [-3.887, -0.041, -8.652], [-2.081, 3.442, -8.623], [-1.987, 8.257, -7.857], [-6.028, 1.096, -7.806], [-4.031, 4.682, -7.79], [-1.917, 1.152, -7.75], [-7.906, 4.783, -7.766], [-8.075, -2.309, -7.792], [-4.006, -2.293, -7.707], [-8.027, -2.317, -5.325], [-2.007, 8.11, -5.325], [-6.02, 1.158, -5.325], [-8.027, 4.634, -5.325], [-2.007, 1.158, -5.325], [-4.013, 4.634, -5.325], [-4.013, -2.317, -5.325], [-6.02, -1.158, -4.506], [-8.027, 2.317, -4.506], [-4.013, 2.317, -4.506], [-6.02, 5.793, -4.506], [-8.027, -4.634, -4.506], [-2.007, 5.793, -4.506], [-2.007, -1.158, -4.506], [-6.02, -1.158, -2.048], [-8.027, 2.317, -2.048], [-4.013, 2.317, -2.048], [-6.02, 5.793, -2.048], [-8.027, -4.634, -2.048], [-2.007, 5.793, -2.048], [-2.007, -1.158, -2.048], [-4.013, 0.0, -1.229], [-6.02, 3.476, -1.229], [-2.007, 3.476, -1.229], [-4.013, 6.951, -1.229], [-6.02, -3.476, -1.229], [-8.027, 0.0, -1.229], [-2.007, 10.427, -1.229], [-4.013, 0.0, 1.229], [-6.02, 3.476, 1.229], [-2.007, 3.476, 1.229], [-4.013, 6.951, 1.229], [-6.02, -3.476, 1.229], [-8.027, 0.0, 1.229], [0.0, 0.0, 1.229], [-2.007, 1.158, 2.048], [-4.013, 4.634, 2.048], [-8.027, -2.317, 2.048], [-2.007, 8.11, 2.048], [-4.013, -2.317, 2.048], [-6.02, 1.158, 2.048], [-8.027, 4.634, 2.048], [-2.007, 1.158, 4.506], [-4.013, 4.634, 4.506], [-8.027, -2.317, 4.506], [-2.007, 8.11, 4.506], [-4.013, -2.317, 4.506], [-6.02, 1.158, 4.506], [-8.027, 4.634, 4.506], [-8.027, -4.634, 5.325], [-2.007, 5.793, 5.325], [-6.02, -1.158, 5.325], [-8.027, 2.317, 5.325], [-2.007, -1.158, 5.325], [-4.013, 2.317, 5.325], [-6.02, 5.793, 5.325], [-6.029, -1.209, 7.751], [-6.117, 5.725, 7.762], [-4.019, 2.317, 7.772], [-7.954, -4.552, 7.766], [-1.988, -1.125, 7.797], [-2.12, 5.954, 7.808], [-7.942, 2.274, 7.846], [-2.003, 3.596, 8.409], [-4.065, -0.053, 8.626], [-7.909, -6.869, 8.678], [-4.299, 6.969, 8.754], [-5.911, 3.45, 8.787], [-5.968, -3.415, 8.806], [-7.956, -0.127, 8.791], [-1.758, 4.724, 10.403], [-1.997, 1.415, 10.402], [-2.139, 8.049, 10.533], [-4.0, 5.021, 10.889], [-3.936, -1.127, 10.975], [-7.753, 4.76, 11.185], [-5.757, -2.594, 11.019], [-5.516, 3.266, 11.136], [-7.87, -0.77, 11.084], [-5.017, 7.1, 11.143], [-7.082, 1.478, 11.236], [-7.926, -3.213, 11.333], [-2.096, -1.137, 12.245], [-5.991, -0.481, 12.46], [-0.357, 0.17, 12.832], [-4.92, 5.248, 13.066], [-8.164, -4.572, 13.239], [-3.586, 7.22, 13.18], [-6.01, 3.258, 13.495], [-2.041, 4.651, 13.36], [-7.18, -2.264, 13.43], [-8.291, 4.127, 13.868], [-4.566, -2.843, 14.054], [-3.398, 0.939, 14.05], [-8.624, 1.34, 14.13], [-3.503, 9.048, 14.604], [-6.31, -0.196, 14.747], [-0.373, 0.627, 15.155], [-6.412, 4.926, 15.149], [-4.025, 3.854, 15.154], [-5.704, 2.029, 15.394], [-6.794, -4.43, 15.234], [-1.339, 2.931, 15.295], [-4.774, 0.146, 16.514], [-1.943, 9.069, 16.516], [-2.451, -0.415, 16.495], [-7.61, 1.178, 16.566], [-3.22, 2.078, 16.569], [-8.22, 3.9, 16.408], [-7.433, -1.988, 16.479], [-4.054, 6.602, 16.313], [-5.176, -4.198, 17.017], [-2.325, 4.392, 16.975], [-8.43, -5.205, 17.787], [-5.468, 3.564, 17.743], [-4.304, -1.961, 17.577], [-9.45, -0.104, 17.649], [-3.468, 0.659, 18.491], [-8.502, 2.454, 18.411], [-3.468, 8.897, 18.774], [-6.37, 0.275, 18.766], [-7.789, 4.74, 18.859], [-2.802, 3.003, 18.926], [-5.688, 6.431, 18.935], [-8.813, -2.249, 18.934], [-6.146, -3.109, 18.933], [-3.225, 5.562, 18.944], [-6.966, 2.803, 20.289], [-1.923, 1.077, 20.289], [-4.514, 1.945, 20.326], [-9.539, 3.687, 20.253], [-4.941, 4.5, 20.34], [-7.922, -4.143, 20.299], [-9.237, 0.274, 20.481], [-4.242, -1.506, 20.522], [-7.188, -1.849, 20.788], [-4.176, 6.807, 20.885], [-2.288, 4.044, 21.445], [-7.317, 5.753, 21.464], [-6.313, 0.659, 21.644], [-3.346, 9.252, 21.656], [-5.522, 3.054, 22.234], [-0.433, 1.389, 22.176], [-3.227, 0.759, 22.696], [-8.679, 2.654, 22.69], [-7.572, -3.269, 22.697], [-4.658, 5.343, 22.719], [-5.764, -1.531, 22.814], [-2.78, 7.134, 22.894], [-8.114, -0.731, 22.785], [-3.109, -2.589, 22.928]]}}], "notes_on_the_results": {"notes": ["at hole barriers under 0.02 eV the Fermi level is inside r²SCAN's own valence band, whose holes may hold the barrier up", "in all of its cells the two crystals have mixed, so the interface isn't abrupt: the barrier there is that of the mixed layer found, and not of the contact's own crystal and face, and the interface energy includes the heat of that reaction, as far as this thin cell and short search let it go", "the search could add or remove atoms at the chemical potentials given, as if from a reservoir, and the interface energy includes what that gained; had the two crystals been their only source, with pure elements left over, the same cells would give −0.62 J/m², or less if those elements reacted in turn"]}, "run_times": ["structure search with the learned potential PET-MAD, 4 runs (185 to 221 atoms): 718 to 1,453 s each on 16 vCPUs (AMD EPYC, Intel Xeon).", "r²SCAN relaxation in our DFT code, 3 runs (185 to 219 atoms): 508 to 747 s each on 60 vCPUs (AMD EPYC, Intel Xeon).", "r²SCAN single point in our DFT code (219 atoms): 2,570 s on 60 vCPUs (AMD EPYC).", "r²SCAN single point in our DFT code, 2 runs (185 to 198 atoms): 340 to 429 s each on 60 vCPUs (AMD EPYC)."]}